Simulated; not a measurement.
{"material": "amorphous As₁₈Te₅₅Se₂₇", "family": "selector and phase-change alloys", "design": {"base": "Te", "second": "As", "second_percent": 18, "third": "Se", "third_percent": 27, "fourth": null, "fourth_percent": 0}, "nominal_atomic_percent": {"As": 18.0, "Se": 27.0, "Te": 55.0}, "method": "A learned potential (a NEP) made 4 melts of about 100 atoms at 1400 K. The DFT code then cooled them on r²SCAN+rVV10's own forces, from 1200 to 300 K at 14 K/ps under 0.3 GPa, at Γ, with large-core PAW datasets, a cutoff of 300 eV, a smearing of 0.15 eV, steps of 10 fs and a loose convergence of the electrons. It then relaxed the atoms and the volume at 0 K, with its usual datasets. The load was chosen to bring six trial glasses near their measured densities when a learned potential cooled them. So fast a quench leaves more disorder than a real glass has, and the composition may really crystallise or unmix. The DFT code calculated the cells in r²SCAN+rVV10 at Γ, without spin. A cell counts as relaxed if no force is over 0.15 eV/Å. A learned potential proposes how the ions follow a strain or a field, and directions in which it slides are pinned. That can leave one cell's modulus a fifth too high. The moduli are Voigt's averages, an upper bound. Neighbours are counted within 0.4 Å of the sum of their covalent radii but not across four-membered rings, and their means are over the atoms. The mean bond length averages each kind of bond's median. The formation energy is from the elements' crystals, in the same build and at the same cutoff but on their own k-meshes, with no correction. The electrons' responses are plain r²SCAN's. ε∞ and the Born charges are by perturbation theory, on a shifted 2×2×2 mesh. The spectrum is the DFT code's, of independent electrons on a 2×2×2 mesh, with the empty bands raised by HSE06's shift. Tauc's line is fitted where α is 100,000 to 400,000 per cm. The index is at 1550 nm, from that spectrum alone. The index leaves out the defects' absorption, below the Tauc gap or under 0.25 eV in r²SCAN. From that cut up to the foot of the range of Tauc's fit, or to 0.2 eV above the cut if that is higher, ε₂ is capped by a curve of Tauc's form, (1 − cut/E)², which is scaled to meet the spectrum there, so that ε₂ falls to zero with no step. That shape is a choice. The index's standard error holds the cut and the cap still. A nearly gapless cell's index can be a fifth from the others'. In plain r²SCAN the mean gap of the cells is 0.76 eV at Γ, but 0.57 eV on the spectrum's mesh, so a gap at Γ can overstate a cell's band gap.", "check_against_measurements": "None of these values has been checked against measurements.", "density_g_per_cm3": {"mean": 5.191, "standard_error": 0.053, "cells": 4}, "youngs_modulus_gpa": null, "refractive_index": {"mean": 3.916, "standard_error": 0.128, "cells": 4}, "static_dielectric_constant": {"mean": 25.326, "standard_error": 1.546, "cells": 4}, "tauc_gap_ev": {"mean": 0.817, "standard_error": 0.059, "cells": 4}, "mean_coordination": {"mean": 2.295, "standard_error": 0.017, "cells": 4}, "mean_bond_length_angstrom": {"mean": 2.637, "standard_error": 0.006, "cells": 4}, "formation_energy_ev_per_atom": {"mean": 0.072, "standard_error": 0.002, "cells": 4}, "reuss_lower_bound_on_youngs_modulus_gpa": null, "neighbours": {"As": {"As": {"number": 0.278, "median_distance_angstrom": 2.513}, "Se": {"number": 1.542, "median_distance_angstrom": 2.421}, "Te": {"number": 1.181, "median_distance_angstrom": 2.652}}, "Se": {"As": {"number": 1.028, "median_distance_angstrom": 2.421}, "Se": {"number": 0.13, "median_distance_angstrom": 2.382}, "Te": {"number": 0.843, "median_distance_angstrom": 2.607}}, "Te": {"As": {"number": 0.386, "median_distance_angstrom": 2.652}, "Se": {"number": 0.414, "median_distance_angstrom": 2.607}, "Te": {"number": 1.409, "median_distance_angstrom": 2.822}}}, "spectrum": {"note": "Near and below the gap it includes the defect states that so fast a quench leaves. There one cell's transition can dominate, and so coarse a mesh can exaggerate it.", "photon_energy_ev": [0.3, 0.8, 1.3, 1.8, 2.3, 2.8, 3.3, 3.8], "epsilon_2": [0.0, 0.948, 5.287, 10.977, 14.744, 15.731, 14.036, 11.58]}, "each_cells_hse06_gap_between_levels_at_gamma_ev": [1.272, 0.803, 1.265, 0.99], "hse06_shift_of_the_spectrum_ev": 0.363, "each_cells_refractive_index": [3.703, 4.174, 3.679, 4.083], "notes_on_the_results": {"why_null": "Values of youngs_modulus_gpa and reuss_lower_bound_on_youngs_modulus_gpa that aren't known to be sound are left out.", "remarks": ["HSE06's highest filled and lowest empty levels at Γ may be a defect's.", "HSE06's shift is how much further apart it puts the six levels on each side of the gap, on average, than r²SCAN does.", "Tauc's line is fitted to the cells' mean r²SCAN spectrum of independent electrons, raised by HSE06's shift, where α is 100,000 to 400,000 cm⁻¹.", "The cells that have a spectrum have a mean density of 5.191 g/cm³.", "The index depends on the place and the shape of its cut. With a linear ramp from 0.2 eV below the cut to 0.2 eV above it, in place of the cap, it would be 3.933."]}, "run_times": ["melt and quench on a learned NEP in LAMMPS, and an anneal on PET-MAD-S 1.6, of which only 4 hot melts are used here, 6 runs (100 atoms): 951 to 1,229 s each on 4 vCPUs (AMD EPYC).", "r²SCAN+rVV10 dynamics in the DFT code, for one of a quench's four stages, 16 runs (100 atoms): 183 to 249 s each on one H100.", "r²SCAN+rVV10 relaxation, 4 runs (100 atoms): 602 to 694 s each on 8 vCPUs (AMD EPYC).", "r²SCAN optical spectrum and HSE06 levels in the DFT code, 4 runs (100 atoms): 125 to 229 s each on 16 vCPUs (AMD EPYC, Intel Xeon).", "r²SCAN+rVV10 elastic constants in the DFT code, with the ions' moves proposed by the learned potential PET-MAD-S 1.6, 4 runs (100 atoms): 213 to 609 s each on 16 vCPUs (AMD EPYC, Intel Xeon).", "r²SCAN response to a field in the DFT code, 4 runs (100 atoms): 24 to 32 s each on one H100.", "r²SCAN+rVV10 force constants in the DFT code, along moves proposed by the learned potential PET-MAD-S 1.6, 4 runs (100 atoms): 157 to 308 s each on 16 vCPUs (AMD EPYC, Intel Xeon)."]}